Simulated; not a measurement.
{"material": "amorphous Si₀.₉P₀.₁O₂.₀₅ on SiGe", "family": "amorphous insulators on silicon, germanium and other cubic channels", "design": {"channel": "SiGe", "host": "Si", "guest": "P", "share": 0.1, "nitrogen": 0}, "what": "one periodic stack of amorphous Si₀.₉P₀.₁O₂.₀₅ and SiGe(001), with two interfaces", "formula": "Ge44O104P4Si83", "method": "A stack is periodic, with two abrupt interfaces on SiGe(001), and has no native oxide, interlayer, hydrogen or fixed charge. The insulator has just enough extra anions to take the electrons of the faces' cut bonds. The channel is an unstrained, ordered cell of eight atoms, and not a random alloy. The insulator was melted and quenched between the faces by the learned potential PET-MAD, with every mass set to 25 u, under restraints that keep the channel whole, its back bonds free of anions, the anions apart and the film unpolarised. Then r²SCAN relaxed it for up to about eight steps at one k-point, with the channel's inner planes held, and lined up the two sides by the potentials at their atoms. The insulator's edges are medians over 6 cells of the glass alone, which PET-MAD quenched and r²SCAN relaxed. They are from PBE0 with 1/ε∞ of exact exchange, in one snapshot of PET-MAD's zero-point and 300 K vibrations. The channel's edges are HSE06's at r²SCAN's lattice, with the valence edge raised as spin–orbit coupling raises r²SCAN's. The code is our DFT code, but for the channel's lattice and spin–orbit shift and the glass's ε∞, which are VASP's.", "check_against_measurements": {"summary": "This method failed its check, against internal photoemission from one group on 12 channels and photoemission from seven groups on silicon. Between channels, a change in the insulator's conduction edge over the channel's valence edge was 0.68 eV off (root mean square), where 0.5 was allowed and predicting no change gives 0.70. A change of insulator was 0.69 eV off for electrons, against 0.64, and 0.87 for holes, against 0.92. Without silica, both were about twice as far off as predicting no change. Against internal photoemission, the conduction edges of insulators other than silica lay 0.5 eV too low on silicon, on average, and 0.5 eV too high on germanium. Barriers for holes were 0.7 eV too high on average, and Al₂O₃'s and HfO₂'s on silicon 0.9 to 2.3 eV too high. Nine of the alloy channels weren't compared, SiGe among them. The channel's gap, which the barrier for electrons subtracts, is unchecked, as are the density, the permittivity and the bonds.", "properties": {}}, "caveats": ["The potential feels no long-range field, and it sets where the ions near the interface end up, and so the interface's dipole. Melting eight pairs again in r²SCAN moved their mean barriers by up to 0.7 eV, and the standard errors leave that out.", "A stack has a gap if r²SCAN gives it over 0.3 eV at its one k-point. The others are averaged in, and the mean is unsound if they are the majority.", "By our own rule, a cell is partly crystallised if its cations' strongest Bragg peak is over half a perfect crystal's. Glassy ones have 0.15 to 0.4 of it, and some lie between.", "The hybrid's gaps of these glasses can miss those of real films by about 2 eV either way. Silica's is 9.9 eV against a measured 8.9 (Afanas'ev and Stesmans, 2000)."], "this_stack": {"electron_barrier_ev": 3.853, "hole_barrier_ev": 4.986, "r2scan_gap_at_one_k_point_ev": 0.392}, "mean_of_all_stacks": {"electron_barrier_ev": 3.314, "hole_barrier_ev": 5.525, "percent_with_a_gap": 70.0}, "partly_crystallised": false, "strongest_bragg_peak_of_the_cations": 0.204, "mean_atom_of_the_channel_faces": {"bonds_to_insulator_anions": 2.0, "bonds_to_insulator_cations": 0.0, "bonds_along_the_face": 0.0, "share_with_under_four_bonds": 0.188}, "largest_force_left_ev_angstrom": 0.065, "quench_ps": 13.8, "structure_from_learned_potential": {"lattice_angstrom": [[11.106, 0.0, 0.0], [0.0, 11.106, 0.0], [0.0, 0.0, 32.22]], "sites_fractional": [["Si", 0.9866, 0.9741, 0.4401], ["Ge", 0.2369, 0.2224, 0.4312], ["Si", 0.0311, 0.5209, 0.4299], ["Ge", 0.2438, 0.7216, 0.4281], ["Si", 0.5397, 0.0311, 0.4298], ["Ge", 0.7429, 0.247, 0.426], ["Si", 0.5335, 0.5249, 0.4303], ["Ge", 0.7532, 0.754, 0.4323], ["Si", 0.1328, 0.375, 0.3885], ["Ge", 0.3824, 0.1193, 0.3871], ["Si", 0.1258, 0.8781, 0.3923], ["Ge", 0.3876, 0.6173, 0.3854], ["Si", 0.62, 0.3795, 0.3853], ["Ge", 0.8985, 0.1248, 0.3918], ["Si", 0.6293, 0.8795, 0.3879], ["Ge", 0.8855, 0.6276, 0.3892], ["Si", 0.0084, 0.2538, 0.3458], ["Ge", 0.2481, 0.9976, 0.3458], ["Si", 0.0063, 0.7543, 0.3463], ["Ge", 0.2504, 0.5004, 0.344], ["Si", 0.5019, 0.2499, 0.3441], ["Ge", 0.7565, 0.0065, 0.3465], ["Si", 0.5062, 0.7543, 0.3453], ["Ge", 0.7522, 0.505, 0.3456], ["Si", 0.1223, 0.125, 0.3016], ["Ge", 0.3778, 0.375, 0.3016], ["Si", 0.1223, 0.625, 0.3016], ["Ge", 0.3778, 0.875, 0.3016], ["Si", 0.6223, 0.125, 0.3016], ["Ge", 0.8778, 0.375, 0.3016], ["Si", 0.6223, 0.625, 0.3016], ["Ge", 0.8778, 0.875, 0.3016], ["Si", 0.0027, 0.0, 0.2585], ["Ge", 0.2472, 0.25, 0.2585], ["Si", 0.0027, 0.5, 0.2585], ["Ge", 0.2472, 0.75, 0.2585], ["Si", 0.5027, 0.0, 0.2585], ["Ge", 0.7472, 0.25, 0.2585], ["Si", 0.5027, 0.5, 0.2585], ["Ge", 0.7472, 0.75, 0.2585], ["Si", 0.1223, 0.375, 0.2154], ["Ge", 0.3778, 0.125, 0.2154], ["Si", 0.1223, 0.875, 0.2154], ["Ge", 0.3778, 0.625, 0.2154], ["Si", 0.6223, 0.375, 0.2154], ["Ge", 0.8778, 0.125, 0.2154], ["Si", 0.6223, 0.875, 0.2154], ["Ge", 0.8778, 0.625, 0.2154], ["Si", 0.0027, 0.25, 0.1723], ["Ge", 0.2472, 0.0, 0.1723], ["Si", 0.0027, 0.75, 0.1723], ["Ge", 0.2472, 0.5, 0.1723], ["Si", 0.5027, 0.25, 0.1723], ["Ge", 0.7472, 0.0, 0.1723], ["Si", 0.5027, 0.75, 0.1723], ["Ge", 0.7472, 0.5, 0.1723], ["Si", 0.1223, 0.125, 0.1293], ["Ge", 0.3778, 0.375, 0.1293], ["Si", 0.1223, 0.625, 0.1293], ["Ge", 0.3778, 0.875, 0.1293], ["Si", 0.6223, 0.125, 0.1293], ["Ge", 0.8778, 0.375, 0.1293], ["Si", 0.6223, 0.625, 0.1293], ["Ge", 0.8778, 0.875, 0.1293], ["Si", 0.01, 0.9984, 0.0876], ["Ge", 0.2404, 0.2533, 0.0837], ["Si", 0.0066, 0.5002, 0.0867], ["Ge", 0.259, 0.7368, 0.087], ["Si", 0.4965, 0.0077, 0.0846], ["Ge", 0.7477, 0.2437, 0.0872], ["Si", 0.5, 0.5029, 0.0872], ["Ge", 0.7462, 0.7439, 0.0828], ["Si", 0.1046, 0.37, 0.0397], ["Ge", 0.3692, 0.131, 0.0379], ["Si", 0.1336, 0.8683, 0.0493], ["Ge", 0.4101, 0.6437, 0.038], ["Si", 0.611, 0.3659, 0.048], ["Ge", 0.9081, 0.1449, 0.0455], ["Si", 0.6097, 0.8751, 0.0419], ["Ge", 0.8903, 0.6217, 0.0405], ["Si", 0.9568, 0.2394, 0.9763], ["Ge", 0.2658, 0.9634, 0.9996], ["Si", 0.0307, 0.7508, 0.0016], ["Ge", 0.2237, 0.5413, 0.0151], ["Si", 0.4869, 0.2697, 0.9961], ["Ge", 0.7674, 0.0022, 0.019], ["Si", 0.5168, 0.8583, 0.9745], ["Ge", 0.7728, 0.4509, 0.0102], ["O", 0.597, 0.5256, 0.8312], ["Si", 0.3573, 0.3695, 0.9112], ["O", 0.4634, 0.7321, 0.6165], ["Si", 0.5244, 0.5692, 0.8721], ["O", 0.9071, 0.1137, 0.5497], ["O", 0.445, 0.3136, 0.5259], ["O", 0.5016, 0.1646, 0.8264], ["O", 0.9638, 0.8416, 0.7385], ["O", 0.0608, 0.2353, 0.5903], ["O", 0.9573, 0.6046, 0.7216], ["O", 0.5924, 0.7519, 0.9524], ["Si", 0.37, 0.2234, 0.8326], ["Si", 0.926, 0.2428, 0.5716], ["O", 0.5497, 0.669, 0.7146], ["O", 0.752, 0.6336, 0.6808], ["O", 0.0857, 0.0049, 0.7694], ["O", 0.6738, 0.0604, 0.6923], ["O", 0.9249, 0.3469, 0.5372], ["O", 0.0691, 0.1317, 0.8357], ["O", 0.8779, 0.8823, 0.4389], ["Si", 0.2492, 0.4245, 0.6582], ["Si", 0.4418, 0.8734, 0.6283], ["Si", 0.0462, 0.7164, 0.7328], ["Si", 0.7281, 0.0899, 0.7386], ["O", 0.6995, 0.3289, 0.854], ["O", 0.3338, 0.7476, 0.4726], ["O", 0.9663, 0.3683, 0.7396], ["O", 0.1387, 0.2243, 0.759], ["Si", 0.7249, 0.4575, 0.8316], ["Si", 0.0404, 0.9738, 0.9423], ["O", 0.8133, 0.652, 0.9323], ["O", 0.4551, 0.8467, 0.5358], ["Si", 0.1174, 0.6733, 0.6479], ["O", 0.1268, 0.6218, 0.4453], ["O", 0.5742, 0.9466, 0.6217], ["O", 0.3765, 0.2944, 0.4526], ["Si", 0.8951, 0.61, 0.8926], ["Si", 0.6326, 0.0802, 0.9475], ["Si", 0.7661, 0.3937, 0.6293], ["O", 0.1848, 0.4541, 0.765], ["O", 0.272, 0.1924, 0.5657], ["O", 0.9615, 0.4615, 0.4686], ["O", 0.8812, 0.2017, 0.8836], ["O", 0.1119, 0.7034, 0.7756], ["O", 0.9769, 0.1011, 0.9577], ["O", 0.2627, 0.4364, 0.5004], ["O", 0.7687, 0.4363, 0.7838], ["Si", 0.8516, 0.3273, 0.7667], ["Si", 0.9887, 0.9997, 0.5352], ["Si", 0.7272, 0.5888, 0.5578], ["O", 0.4234, 0.3353, 0.9558], ["O", 0.2245, 0.3599, 0.6133], ["Si", 0.4767, 0.8027, 0.8297], ["O", 0.043, 0.3164, 0.9462], ["O", 0.5932, 0.1768, 0.9824], ["O", 0.9797, 0.6219, 0.6429], ["O", 0.358, 0.6415, 0.5495], ["P", 0.6849, 0.7144, 0.714], ["O", 0.5502, 0.9279, 0.8371], ["O", 0.4898, 0.7099, 0.8691], ["Si", 0.5986, 0.946, 0.6725], ["Si", 0.8573, 0.4112, 0.499], ["O", 0.6356, 0.6229, 0.4337], ["O", 0.2173, 0.5652, 0.6498], ["O", 0.6388, 0.1326, 0.441], ["O", 0.6665, 0.5506, 0.9862], ["O", 0.1827, 0.9889, 0.953], ["O", 0.3176, 0.9201, 0.6068], ["O", 0.7472, 0.7221, 0.7537], ["O", 0.4556, 0.9043, 0.6792], ["O", 0.4806, 0.4771, 0.4755], ["Si", 0.49, 0.378, 0.6324], ["O", 0.9392, 0.9029, 0.8157], ["Si", 0.1923, 0.8776, 0.5835], ["O", 0.3481, 0.249, 0.8823], ["O", 0.2115, 0.1426, 0.6405], ["O", 0.6184, 0.5522, 0.9093], ["O", 0.9305, 0.7341, 0.8709], ["O", 0.7608, 0.5047, 0.597], ["Si", 0.9819, 0.2395, 0.8496], ["O", 0.4583, 0.4956, 0.6056], ["O", 0.2837, 0.1206, 0.8112], ["O", 0.3214, 0.7263, 0.7551], ["Si", 0.4666, 0.6228, 0.5824], ["O", 0.5308, 0.7307, 0.7905], ["O", 0.4976, 0.9796, 0.4742], ["O", 0.1287, 0.6481, 0.9867], ["O", 0.6302, 0.3711, 0.6468], ["O", 0.767, 0.2299, 0.7421], ["O", 0.6196, 0.044, 0.7678], ["O", 0.9079, 0.2682, 0.808], ["O", 0.064, 0.3493, 0.866], ["Si", 0.1481, 0.1223, 0.7938], ["O", 0.6703, 0.938, 0.5338], ["O", 0.3725, 0.8498, 0.9819], ["O", 0.6529, 0.1582, 0.9068], ["Si", 0.0175, 0.8412, 0.8565], ["Si", 0.7697, 0.8295, 0.5287], ["P", 0.9598, 0.9419, 0.7706], ["Si", 0.5927, 0.0537, 0.8173], ["O", 0.8547, 0.4346, 0.6671], ["O", 0.5847, 0.6096, 0.554], ["O", 0.3484, 0.3522, 0.8105], ["O", 0.2208, 0.8278, 0.5373], ["O", 0.0927, 0.9801, 0.5708], ["O", 0.1393, 0.7684, 0.6112], ["O", 0.9883, 0.8534, 0.9677], ["O", 0.8273, 0.5266, 0.8587], ["Si", 0.3418, 0.7623, 0.5219], ["Si", 0.6737, 0.6322, 0.9454], ["O", 0.5303, 0.9774, 0.9446], ["O", 0.7534, 0.0141, 0.9638], ["O", 0.034, 0.0178, 0.4863], ["O", 0.8574, 0.0239, 0.7549], ["O", 0.8263, 0.2759, 0.6069], ["O", 0.1429, 0.7922, 0.8418], ["Si", 0.8873, 0.5732, 0.6785], ["O", 0.4236, 0.5209, 0.7614], ["O", 0.2777, 0.5937, 0.8208], ["O", 0.1255, 0.7437, 0.6919], ["O", 0.7769, 0.7244, 0.564], ["O", 0.0099, 0.536, 0.9113], ["O", 0.7746, 0.3149, 0.4747], ["Si", 0.5306, 0.9654, 0.5233], ["P", 0.3795, 0.3847, 0.4898], ["Si", 0.4524, 0.6647, 0.7545], ["O", 0.8341, 0.3228, 0.9787], ["O", 0.737, 0.7605, 0.4865], ["Si", 0.0845, 0.4111, 0.9112], ["O", 0.3384, 0.8324, 0.8221], ["Si", 0.4189, 0.2094, 0.5608], ["O", 0.9024, 0.8854, 0.533], ["Si", 0.7402, 0.1986, 0.8697], ["Si", 0.2381, 0.7322, 0.8032], ["O", 0.4823, 0.086, 0.5465], ["O", 0.7231, 0.0943, 0.8353], ["Si", 0.1119, 0.3551, 0.7389], ["O", 0.7773, 0.5208, 0.5168], ["P", 0.1926, 0.2236, 0.6055], ["O", 0.4212, 0.4744, 0.885], ["O", 0.226, 0.4276, 0.9216], ["O", 0.389, 0.3897, 0.6694], ["Si", 0.3093, 0.481, 0.7901], ["O", 0.1569, 0.3684, 0.6916], ["O", 0.6824, 0.8366, 0.6894], ["O", 0.4717, 0.2573, 0.6043], ["O", 0.0198, 0.9428, 0.8935]]}, "structure_after_r2scan": {"lattice_angstrom": [[11.106, 0.0, 0.0], [0.0, 11.106, 0.0], [0.0, 0.0, 32.22]], "sites_fractional": [["Si", 0.9787, 0.973, 0.4374], ["Ge", 0.2292, 0.2202, 0.4397], ["Si", 0.0279, 0.5195, 0.4298], ["Ge", 0.2362, 0.7238, 0.4271], ["Si", 0.5319, 0.0346, 0.4292], ["Ge", 0.737, 0.2482, 0.4271], ["Si", 0.5306, 0.5268, 0.4292], ["Ge", 0.7462, 0.7569, 0.4319], ["Si", 0.1344, 0.369, 0.3895], ["Ge", 0.3718, 0.1276, 0.3876], ["Si", 0.1224, 0.879, 0.3912], ["Ge", 0.3819, 0.6186, 0.3855], ["Si", 0.6173, 0.3789, 0.3855], ["Ge", 0.8912, 0.1275, 0.3915], ["Si", 0.6231, 0.8819, 0.3866], ["Ge", 0.8805, 0.6268, 0.3881], ["Si", 0.0072, 0.2538, 0.3461], ["Ge", 0.2477, 0.998, 0.3457], ["Si", 0.0043, 0.7533, 0.3462], ["Ge", 0.2465, 0.4973, 0.3446], ["Si", 0.4994, 0.2481, 0.3448], ["Ge", 0.7541, 0.0062, 0.3464], ["Si", 0.503, 0.7526, 0.3451], ["Ge", 0.7493, 0.5023, 0.3452], ["Si", 0.1223, 0.125, 0.3016], ["Ge", 0.3778, 0.375, 0.3016], ["Si", 0.1223, 0.625, 0.3016], ["Ge", 0.3778, 0.875, 0.3016], ["Si", 0.6223, 0.125, 0.3016], ["Ge", 0.8778, 0.375, 0.3016], ["Si", 0.6223, 0.625, 0.3016], ["Ge", 0.8778, 0.875, 0.3016], ["Si", 0.0027, 0.0, 0.2585], ["Ge", 0.2472, 0.25, 0.2585], ["Si", 0.0027, 0.5, 0.2585], ["Ge", 0.2472, 0.75, 0.2585], ["Si", 0.5027, 0.0, 0.2585], ["Ge", 0.7472, 0.25, 0.2585], ["Si", 0.5027, 0.5, 0.2585], ["Ge", 0.7472, 0.75, 0.2585], ["Si", 0.1223, 0.375, 0.2154], ["Ge", 0.3778, 0.125, 0.2154], ["Si", 0.1223, 0.875, 0.2154], ["Ge", 0.3778, 0.625, 0.2154], ["Si", 0.6223, 0.375, 0.2154], ["Ge", 0.8778, 0.125, 0.2154], ["Si", 0.6223, 0.875, 0.2154], ["Ge", 0.8778, 0.625, 0.2154], ["Si", 0.0027, 0.25, 0.1723], ["Ge", 0.2472, 0.0, 0.1723], ["Si", 0.0027, 0.75, 0.1723], ["Ge", 0.2472, 0.5, 0.1723], ["Si", 0.5027, 0.25, 0.1723], ["Ge", 0.7472, 0.0, 0.1723], ["Si", 0.5027, 0.75, 0.1723], ["Ge", 0.7472, 0.5, 0.1723], ["Si", 0.1223, 0.125, 0.1293], ["Ge", 0.3778, 0.375, 0.1293], ["Si", 0.1223, 0.625, 0.1293], ["Ge", 0.3778, 0.875, 0.1293], ["Si", 0.6223, 0.125, 0.1293], ["Ge", 0.8778, 0.375, 0.1293], ["Si", 0.6223, 0.625, 0.1293], ["Ge", 0.8778, 0.875, 0.1293], ["Si", 0.0063, 0.0029, 0.0872], ["Ge", 0.2389, 0.2555, 0.0847], ["Si", 0.0046, 0.5025, 0.0865], ["Ge", 0.2556, 0.7406, 0.0874], ["Si", 0.4939, 0.0084, 0.0842], ["Ge", 0.7452, 0.2452, 0.0863], ["Si", 0.4981, 0.5039, 0.0872], ["Ge", 0.7444, 0.7429, 0.0827], ["Si", 0.1043, 0.3715, 0.0402], ["Ge", 0.3608, 0.1296, 0.0373], ["Si", 0.126, 0.8687, 0.0496], ["Ge", 0.4099, 0.6485, 0.0388], ["Si", 0.6049, 0.3658, 0.0468], ["Ge", 0.9046, 0.1452, 0.0427], ["Si", 0.5995, 0.8668, 0.0421], ["Ge", 0.8843, 0.6187, 0.0392], ["Si", 0.9363, 0.2251, 0.9732], ["Ge", 0.2553, 0.9609, 0.9991], ["Si", 0.0271, 0.7467, 0.0023], ["Ge", 0.2219, 0.5449, 0.0195], ["Si", 0.478, 0.2675, 0.9954], ["Ge", 0.7593, 0.9966, 0.0194], ["Si", 0.5058, 0.8545, 0.9755], ["Ge", 0.7662, 0.4459, 0.0079], ["O", 0.5794, 0.5184, 0.8304], ["Si", 0.343, 0.3654, 0.9105], ["O", 0.4451, 0.7388, 0.6147], ["Si", 0.508, 0.5657, 0.8712], ["O", 0.8941, 0.1242, 0.5445], ["O", 0.4279, 0.3259, 0.5265], ["O", 0.4852, 0.1566, 0.8243], ["O", 0.948, 0.8369, 0.7377], ["O", 0.0397, 0.2323, 0.5923], ["O", 0.9366, 0.6031, 0.7189], ["O", 0.5801, 0.75, 0.9516], ["Si", 0.3564, 0.2217, 0.8304], ["Si", 0.9104, 0.2482, 0.5698], ["O", 0.5308, 0.6715, 0.7093], ["O", 0.7323, 0.6266, 0.6783], ["O", 0.0712, 0.9988, 0.7676], ["O", 0.6629, 0.0529, 0.6899], ["O", 0.9174, 0.3595, 0.5383], ["O", 0.0505, 0.127, 0.8324], ["O", 0.8728, 0.8773, 0.4372], ["Si", 0.2287, 0.4293, 0.6555], ["Si", 0.4189, 0.8799, 0.6258], ["Si", 0.0285, 0.7125, 0.73], ["Si", 0.7145, 0.0854, 0.7363], ["O", 0.6815, 0.3219, 0.8531], ["O", 0.3246, 0.753, 0.4716], ["O", 0.9485, 0.3692, 0.738], ["O", 0.1163, 0.2179, 0.7544], ["Si", 0.7071, 0.4501, 0.8305], ["Si", 0.031, 0.9639, 0.9404], ["O", 0.7986, 0.6541, 0.928], ["O", 0.4327, 0.8566, 0.5362], ["Si", 0.0953, 0.6749, 0.6444], ["O", 0.1193, 0.6247, 0.4441], ["O", 0.5465, 0.9595, 0.6172], ["O", 0.3793, 0.2994, 0.4515], ["Si", 0.882, 0.6013, 0.8905], ["Si", 0.6212, 0.076, 0.9475], ["Si", 0.7458, 0.3939, 0.6265], ["O", 0.1709, 0.4441, 0.7641], ["O", 0.2509, 0.1979, 0.5634], ["O", 0.9536, 0.4662, 0.4685], ["O", 0.8644, 0.1946, 0.8815], ["O", 0.1005, 0.6928, 0.7711], ["O", 0.9614, 0.0896, 0.9528], ["O", 0.257, 0.4476, 0.4934], ["O", 0.7484, 0.431, 0.7823], ["Si", 0.8349, 0.3248, 0.765], ["Si", 0.9725, 0.0061, 0.5321], ["Si", 0.7117, 0.5938, 0.5559], ["O", 0.4112, 0.3302, 0.9547], ["O", 0.2026, 0.3649, 0.6106], ["Si", 0.4642, 0.7958, 0.8259], ["O", 0.0325, 0.3055, 0.9478], ["O", 0.5854, 0.1779, 0.9809], ["O", 0.9593, 0.6195, 0.64], ["O", 0.3417, 0.6467, 0.5482], ["P", 0.6641, 0.7206, 0.7063], ["O", 0.5398, 0.9199, 0.8331], ["O", 0.4748, 0.7062, 0.866], ["Si", 0.5807, 0.949, 0.6671], ["Si", 0.849, 0.4175, 0.4989], ["O", 0.6323, 0.6258, 0.4323], ["O", 0.1978, 0.5697, 0.6462], ["O", 0.6337, 0.1322, 0.4414], ["O", 0.6624, 0.5499, 0.9842], ["O", 0.1716, 0.9857, 0.9522], ["O", 0.292, 0.9222, 0.6056], ["O", 0.723, 0.7494, 0.7454], ["O", 0.4387, 0.9095, 0.6766], ["O", 0.4813, 0.482, 0.4752], ["Si", 0.4709, 0.3829, 0.6305], ["O", 0.9235, 0.8984, 0.8144], ["Si", 0.1695, 0.8798, 0.5809], ["O", 0.3356, 0.2473, 0.8801], ["O", 0.2012, 0.1494, 0.6394], ["O", 0.6017, 0.5509, 0.9084], ["O", 0.9286, 0.7183, 0.8666], ["O", 0.7397, 0.5067, 0.5949], ["Si", 0.9652, 0.2344, 0.848], ["O", 0.4447, 0.5021, 0.6039], ["O", 0.2658, 0.1245, 0.8082], ["O", 0.3079, 0.7255, 0.7503], ["Si", 0.451, 0.6295, 0.5807], ["O", 0.5166, 0.7201, 0.7871], ["O", 0.4868, 0.9808, 0.473], ["O", 0.1293, 0.6477, 0.9885], ["O", 0.6109, 0.3718, 0.6449], ["O", 0.7537, 0.2253, 0.7401], ["O", 0.6038, 0.0416, 0.7647], ["O", 0.8929, 0.2695, 0.8067], ["O", 0.0488, 0.3393, 0.8667], ["Si", 0.1307, 0.1202, 0.7906], ["O", 0.6508, 0.9416, 0.5346], ["O", 0.3607, 0.8462, 0.982], ["O", 0.6382, 0.1459, 0.9049], ["Si", 0.0071, 0.833, 0.8534], ["Si", 0.7519, 0.8357, 0.5283], ["P", 0.9448, 0.9377, 0.7693], ["Si", 0.5778, 0.048, 0.8143], ["O", 0.8367, 0.4311, 0.6641], ["O", 0.5695, 0.6189, 0.5522], ["O", 0.3431, 0.3515, 0.8082], ["O", 0.2001, 0.8289, 0.5351], ["O", 0.0737, 0.9853, 0.5685], ["O", 0.1131, 0.7712, 0.6079], ["O", 0.9819, 0.8445, 0.967], ["O", 0.8111, 0.5181, 0.8572], ["Si", 0.3246, 0.7677, 0.5208], ["Si", 0.6616, 0.6313, 0.9435], ["O", 0.5173, 0.9752, 0.9463], ["O", 0.7423, 0.0129, 0.9646], ["O", 0.0221, 0.0178, 0.4839], ["O", 0.843, 0.0203, 0.7537], ["O", 0.804, 0.2762, 0.6034], ["O", 0.1315, 0.7921, 0.8355], ["Si", 0.8686, 0.5697, 0.6757], ["O", 0.4071, 0.5175, 0.7557], ["O", 0.2685, 0.5913, 0.8165], ["O", 0.103, 0.7442, 0.6885], ["O", 0.7635, 0.7285, 0.5628], ["O", 0.99, 0.5232, 0.9121], ["O", 0.7691, 0.3161, 0.4758], ["Si", 0.5125, 0.9712, 0.5225], ["P", 0.3756, 0.3927, 0.4872], ["Si", 0.4377, 0.6614, 0.7499], ["O", 0.8181, 0.3162, 0.9745], ["O", 0.72, 0.7695, 0.4856], ["Si", 0.0689, 0.4003, 0.9121], ["O", 0.3275, 0.8289, 0.8171], ["Si", 0.3985, 0.2165, 0.559], ["O", 0.883, 0.8945, 0.5315], ["Si", 0.7233, 0.1909, 0.868], ["Si", 0.2266, 0.7286, 0.7983], ["O", 0.4622, 0.0948, 0.5435], ["O", 0.7076, 0.0899, 0.8324], ["Si", 0.0937, 0.3524, 0.7364], ["O", 0.7651, 0.5267, 0.5151], ["P", 0.1749, 0.2272, 0.6042], ["O", 0.4034, 0.474, 0.885], ["O", 0.2106, 0.4193, 0.9209], ["O", 0.3683, 0.3956, 0.6669], ["Si", 0.298, 0.4763, 0.7866], ["O", 0.1364, 0.3743, 0.6892], ["O", 0.6607, 0.8281, 0.6747], ["O", 0.4491, 0.2618, 0.6031], ["O", 0.0119, 0.9292, 0.8917]]}, "definitions": "The barrier for holes is the channel's valence edge less the insulator's, and that for electrons is the insulator's conduction edge less the channel's. By our own rule, the glass's valence edge passes over one filled level for every 20 anions, which in oxides usually puts it 0.2 to 0.7 eV under the highest, and with nitrogen can put it further. Its conduction edge passes over up to as many empty levels that are spread over fewer than ten atoms.", "run_times": ["r²SCAN and HSE06 on the channel's crystal in our DFT code (8 atoms): 40 s on 16 vCPUs (AMD EPYC).", "melt, quench and vibrations of the glass with PET-MAD, 6 runs (116 atoms): 1,612 to 3,331 s each on 4 vCPUs (AMD EPYC, Intel Xeon).", "r²SCAN relaxation of the glass in our DFT code, 6 runs (116 atoms): 200 to 483 s each on 16 vCPUs (AMD EPYC).", "levels of the glass in our DFT code, once with HSE06 and twice with dielectric-dependent PBE0, 6 runs (116 atoms): 255 to 432 s each on 16 vCPUs (AMD EPYC, Intel Xeon).", "melt and quench of the insulator on the channel with PET-MAD, 10 runs (235 atoms): 548 to 1,194 s each on 16 vCPUs (AMD EPYC, Intel Xeon).", "r²SCAN relaxation of the stack in our DFT code, 10 runs (235 atoms): 159 to 817 s each on 16 vCPUs (AMD EPYC, Intel Xeon)."]}